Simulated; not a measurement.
{"formula": "CoRhAl2", "space_group": "P4/mmm", "property": "Bader charges", "method": {"name": "r²SCAN, with Bader's analysis of the density", "program": "our DFT code", "known_error": "In our tests on over 100 crystals, our DFT code's and VASP's mean charges of an element differed by 0.01 e in the median, and by about 0.3 e at most, in perchlorates, where our DFT code's match a calculation with all the electrons."}, "notes": ["A Bader charge is not an oxidation state: in a salt it's usually smaller, and in an alloy it also counts how the atoms share the space.", "Our own script averages the atoms' charges, and gives any maximum of the density on a bond between two like atoms of a non-metal or metalloid to those atoms.", "Electrons between the atoms, as in an electride, count as an atom's unless the density has a maximum there.", "The remaining notes are on the crystal's structure and ground state.", "r²SCAN puts the magnetic metals Cr, Fe and Co too low in energy beside many of their compounds, so one that has been made can seem unstable, most of all where that element is among its competing phases.", "r²SCAN can give a metal moments that are too large, or that the real one lacks, and can choose the wrong order."], "caution": "The crystal's structure or ground state is in some doubt; see the notes after the results.", "values": {"mean_charges_e": {"Co": -1.93, "Rh": -2.14, "Al": 2.03}, "mean_basin_volumes_Å3": {"Co": 17.9, "Rh": 21.2, "Al": 5.1}}, "structure": {"cell": {"a": 2.922, "c": 5.771}, "sites": [["Co", "1a", 0, 0, 0], ["Rh", "1b", 0, 0, 0.5], ["Al", "2h", 0.5, 0.5, 0.2359]], "relaxed_in": "r²SCAN", "starting_structure": "a calculated one from the Alexandria database"}, "ground_state": {"method": "r²SCAN", "program": "our DFT code", "energy_above_hull_meV_per_atom": 8, "magnetic_order": "antiferromagnetic", "kind_of_order_is_decided_in_this_method": false}, "notes_on_the_results": {"notes": ["The remaining notes are on the crystal's structure and ground state.", "Learned potentials relaxed some other structures of this formula and put them higher, and DFT didn't calculate them, so one may still be lower.", "The magnetic order is undecided, since the lowest states are too close to rank with confidence."]}, "run_times": {"this_property": ["Our DFT code, r²SCAN single point with Bader charges (8 atoms, 2,048 k-points, spin-polarised): 23 s on 16 vCPUs (AMD EPYC)."]}}